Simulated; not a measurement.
{"formula": "BaAgAs", "space_group": "P6_3/mmc", "property": "point defect", "of": {"defect": "Ni on Ag's site"}, "method": {"name": "r²SCAN+rVV10 supercell at one k-point, searched from several starting structures in PBEsol, corrected for its size, and set against HSE06's band edges", "program": "VASP 6.6.1, with our DFT code for the band edges and the permittivity, and pydefect 0.10.1 for the correction", "known_error": "Twenty-nine levels of Ti to Cu, nearly all in tetrahedral semiconductors, were 0.2 eV from measured ones on average, but both in gaps of over 3.5 eV were 0.8 too high; formation energies were 0.5 eV off for Schottky and Frenkel pairs, nearly all in halides, and a like calculation of neutral oxygen vacancies was 0.8 eV off."}, "notes": ["Where Ni has a partly filled d or f shell, its levels are less sure, since r²SCAN misplaces such a shell."], "caution": "Some of these results are doubtful; see the notes after them.", "structure": {"cell": {"a": 4.607, "c": 8.91}, "sites": [["Ba", "2a", 0, 0, 0], ["Ag", "2c", "1/3", "2/3", 0.25], ["As", "2d", "1/3", "2/3", 0.75]], "relaxed_in": "r²SCAN+rVV10", "starting_structure": "a measured one from the Crystallography Open Database"}, "values": {"host_band_gap_eV": 0.69, "stable_charges": [0, -1], "transition_levels": [{"charges": "0/-1", "above_valence_band_eV": 0.2, "below_conduction_band_eV": 0.49}], "formation_energy_with_fermi_level_at_valence_band_top_eV": {"+1": 1.24, "0": 0.49, "-1": 0.69}, "formation_energy_with_fermi_level_in_mid_gap_eV": 0.34, "growth_for_these_energies": {"favours_the_defect": "most", "chemical_potentials_from_elements_at_0_K_eV": {"Ni": 0.0, "Ag": -0.13}, "in_equilibrium_with": ["elemental Ni", "solid Ba₅As₄ (structure by analogy)", "solid BaNi₉As₅ from the Materials Project"]}, "unpaired_electrons": {"0": 1, "-1": 0}, "capture_of_a_carrier": {"charge_before": 0, "captures": "electron", "zero_phonon_line_eV": 0.49, "relaxation_energy_eV": 0.19, "mean_phonon_energy_meV": 15, "huang_rhys_factor": 12.7, "classical_barrier_to_nonradiative_capture_eV": 0.11, "emission_peak_if_radiative_eV": 0.3, "emission_width_at_300_K_eV": 0.24}}, "ground_state": {"method": "r²SCAN+rVV10", "program": "our DFT code", "energy_above_hull_meV_per_atom": 0, "magnetic_order": "none"}, "notes_on_the_results": {"notes": ["Charges from +3 to −1 were calculated, in a supercell of 48 atoms whose images lie 12.0 Å apart. There, at one mean-value k-point, away from Γ, VASP relaxed 23 defect structures with PBEsol, and then, with r²SCAN+rVV10, the best at each charge that the defect held. A relaxation stops, often at its first step in the second functional, once it is predicted to gain under 4 meV more in the first or 8 meV in the second, and that gain is counted. One that runs out of steps may have up to 50 meV left. The size correction (after Kumagai and Oba) uses a static permittivity of 20 to 22 by axis, from our DFT code's perturbation theory with r²SCAN. That functional gives this crystal a direct gap of only 0.41 eV, so the permittivity is a rough one, from a coarse k-mesh that avoids the points of high symmetry.", "Aligned by the mean electrostatic potential, HSE06's valence-band top lies 0.20 eV below r²SCAN+rVV10's, and its conduction-band bottom 0.19 eV above r²SCAN+rVV10's, whose gap is 0.30 eV with the supercell's settings. Unless it is said below, a deep level stays put while those edges move, so its depth changes by that edge's shift.", "At a charge of 0, with one unpaired electron and 78% of the atoms' spin on one Ni, it has 3 As at 2.47 to 2.51 Å, where Ag had 3 As at 2.66 Å. At a charge of −1, it has 3 As at 2.46 to 2.49 Å, where Ag had 3 As at 2.66 Å.", "At a charge of 0 the defect can capture an electron from the conduction-band bottom, which frees 0.49 eV. The atoms then move, by 2.3 amu^½ Å in mass-weighted distance, and give 0.19 eV to phonons, so the emission peaks at 0.30 eV. Of that relaxation, 0.08 eV is the correction for the cell's size, mostly for the ions' polarisation beyond it. The motion and its forces are only those within the cell. By the forces that set off that motion, the phonons' mean energy is 15 meV, and so the Huang–Rhys factor is 13. That makes the band 0.13 eV wide at half its height in the cold, and 0.24 eV at 300 K. The two states' parabolas cross 0.11 eV up, which is the classical barrier to capture without light. Any error in HSE06's gap passes into these energies. Stiff modes rule the phonons' mean energy, so the Huang–Rhys factor is a lower bound. This isn't the light of a transition within Ni's own d or f shells, which wasn't calculated. In our tests in GaN, this method's emission peaks were 0.15 to 0.9 eV too low.", "At a charge of +1, where it isn't stable, the last carriers may be the band's own, which only so small a cell holds near the defect. Only the nearest neighbours are listed, so longer bonds may be left out.", "The remaining notes are on the crystal's structure and ground state.", "In r²SCAN+rVV10, a gap as narrow as this crystal's is often half the real one, or less."]}, "run_times": {"this_property": ["Our DFT code, r²SCAN single point, 2 runs (6 atoms): 6 s (75 k-points) and 8 s (320 k-points) on 4 vCPUs (AMD EPYC).", "Our DFT code, r²SCAN single point with band energies, 2 runs (6 atoms, 196 k-points): 8 s (bands at 3 k-points) and 19 s (bands at 76 k-points) on 4 vCPUs (AMD EPYC).", "Our DFT code, HSE06 single point (6 atoms, 108 k-points): 23 s on 16 vCPUs (Intel Xeon).", "Our DFT code, r²SCAN single point with band energies (6 atoms, 196 k-points, bands at 4 k-points): 10 s on 4 vCPUs (Intel Xeon).", "Our DFT code, r²SCAN DFPT permittivity and Born charges with their ground state (6 atoms, 75 k-points): 5.0 min on 4 vCPUs (Intel Xeon).", "Our DFT code, r²SCAN DFPT Γ-point phonons with their ground state (6 atoms, 75 k-points): 16 min on 4 vCPUs (Intel Xeon).", "pydefect, finite-size charge corrections, 28 runs: 2 to 3 s each on 4 vCPUs, summing to 60 s.", "Its runs, timed or not, include those on the perfect crystal, and any on an element, but not those behind its hull of competing phases."]}}